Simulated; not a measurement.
{"formula": "Rh5Ir2Pt", "space_group": "I4/mmm", "property": "Mössbauer parameters", "of": {"nucleus": "193Ir"}, "method": {"name": "r²SCAN", "program": "dft", "known_error": "These runs use's own PAW data, which differ from the ground state's."}, "notes": ["Spin–orbit coupling is left out, which can move the gradients at and beside Ir and Pt. In our tests it moved some heavy elements' by next to nothing, and Bi's in Bi₂Se₃ by over half."], "structure": {"cell": {"a": 3.825, "c": 15.341}, "sites": [["Rh", "2a", 0, 0, 0], ["Rh", "8g", 0, 0.5, 0.1276], ["Ir", "4e", 0, 0, 0.2506], ["Pt", "2b", 0, 0, 0.5]], "relaxed_in": "r²SCAN", "starting_structure": "a calculated one from the Alexandria database"}, "values": {"sites": {"Ir": {"isomer_shift_mm_per_s": 0.57, "quadrupole_splitting_mm_per_s": -0.14, "Vzz_1e21_V_per_m2": -0.88, "asymmetry": 0, "Vzz_axis": "along c"}}}, "ground_state": {"method": "r²SCAN", "program": "dft", "energy_above_hull_meV_per_atom": 1, "magnetic_order": "none"}, "notes_on_the_results": {"notes": ["The parameters are for atoms at rest. Velocities are for the γ ray of 73 keV. The splitting has the sign of eQVzz, for the ground level's tabulated quadrupole moment Q of +751 mb (Stone, IAEA, INDC(NDS)-0833, 2021).", "At Ir, a coarser mesh of k-points changes the quadrupole splitting by 0.02 mm/s.", "By Löwdin's projections in the DFT code, Ir's d orbitals hold 7.80 electrons, and dxy + dx²−y² − (dxz + dyz)/2 − dz² is −0.03, with z along the axis of Vzz. These counts move charge from anions to cations, so they compare only between sites with like neighbours, and to about 0.03 electron. A positive imbalance makes Vzz more positive, but uneven p orbitals, which aren't counted, often outweigh it.", "The isomer shift is against Ir metal, from the density at the nucleus by a straight line that is fitted to the measured shifts of 7 sites. So few sites make the known error itself unsure, and five of them are complex ions, which we calculated in salts of our own choice."]}, "run_times": {"this_property": ["r²SCAN single point with electric field gradients (8 atoms, 3,888 k-points): 2.2 min on 4 vCPUs (Intel Xeon).", "r²SCAN single point with electric field gradients on a coarser k-mesh as a check (8 atoms, 1,728 k-points): 63 s on 4 vCPUs (Intel Xeon).", "r²SCAN single point (8 atoms, 800 k-points): 32 s on 4 vCPUs (Intel Xeon).", "Together these used 15 vCPU-minutes."]}}